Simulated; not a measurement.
{"formula": "LaIn", "space_group": "Pm-3m", "property": "Bader charges", "method": {"name": "r²SCAN, with Bader's analysis of the density", "program": "our DFT code", "known_error": "In our tests on over 100 crystals, our DFT code's and VASP's mean charges of an element differed by 0.01 e in the median, and by about 0.3 e at most, in perchlorates, where our DFT code's match a calculation with all the electrons."}, "notes": ["A Bader charge is not an oxidation state: in a salt it's usually smaller, and in an alloy it also counts how the atoms share the space.", "Our own script averages the atoms' charges, and gives any maximum of the density on a bond between two like atoms of a non-metal or metalloid to those atoms.", "Electrons between the atoms, as in an electride, count as an atom's unless the density has a maximum there."], "values": {"mean_charges_e": {"La": 1.19, "In": -1.19}, "mean_basin_volumes_Å3": {"La": 26.4, "In": 35.5}}, "structure": {"cell": {"a": 3.957}, "sites": [["La", "1a", 0, 0, 0], ["In", "1b", 0.5, 0.5, 0.5]], "relaxed_in": "r²SCAN", "starting_structure": "a calculated one from the Materials Project"}, "ground_state": {"method": "r²SCAN", "program": "our DFT code", "energy_above_hull_meV_per_atom": 0, "magnetic_order": "none"}, "run_times": {"this_property": ["Our DFT code, r²SCAN single point with Bader charges (2 atoms, 3,456 k-points): 8 s on 4 vCPUs (Intel Xeon)."]}}